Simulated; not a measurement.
{"formula": "Ba2MgFe2B2P4O18", "space_group": "P1", "property": "magnetic ordering temperature, exchange couplings and magnons", "method": {"name": "r²SCAN+U (U = 2.5 eV on Fe) fit to collinear orders' energies, with a classical Monte Carlo", "program": "The DFT code and UppASD 6.0.2", "known_error": "On oxides and fluorides with a U it was mostly too low, and came within a quarter of the measured ordering temperature for 7 of 9 in our first test but only 1 of 11 in a second, where it gave 0.1 to 2 times the measured one, and it was far too high for a ferromagnetic iodide."}, "notes": ["These values belong to the calculated collinear order, which may well not be the real one, and another order would have others.", "The couplings are from the energies of collinear orders, with the relaxed crystal held. 27 runs were made, in cells of up to 58 atoms. The k-meshes have 16 to 32 points.", "The model leaves out anisotropy, which can hold a collinear order against a small gain.", "The Curie–Weiss temperature is much rougher than an ordering temperature, and can have the wrong sign where couplings compete.", "A coupling's neighbours are the number of such pairs that an atom of its first site has, on average.", "With the same couplings, quantum spins S would have mean-field and Curie–Weiss temperatures (S + 1)/S times as large as these classical ones.", "With a U the couplings and magnons may still be too strong. Classical spins order too low, which can hide that in the temperature.", "An element's sites are numbered as they come in the structure.", "The remaining notes are on the crystal's structure and ground state.", "In our tests on oxides, the gap in r²SCAN with a U missed measured ones by 0.5 eV on average, and was about as often too wide as too narrow.", "r²SCAN+U can choose the wrong magnetic order, or give one to a crystal that really has none."], "caution": "The crystal's structure or ground state is in some doubt; see the notes after the results.", "structure": {"cell": {"a": 5.333, "b": 8.173, "c": 9.071, "alpha": 85.84, "beta": 89.51, "gamma": 79.43}, "sites": [["Ba", "1a", 0, 0, 0], ["Ba", "1a", 0.4953, 0.2312, 0.4247], ["Mg", "1a", 0.0244, 0.6669, 0.2605], ["Fe", "1a", 0.0508, 0.9041, 0.5643], ["Fe", "1a", 0.4537, 0.3061, 0.885], ["B", "1a", 0.678, 0.607, 0.9504], ["B", "1a", 0.8013, 0.5993, 0.4994], ["P", "1a", 0.4903, 0.8086, 0.3026], ["P", "1a", 0.5293, 0.91, 0.7872], ["P", "1a", 0.9716, 0.3701, 0.1419], ["P", "1a", 0.9843, 0.2947, 0.6583], ["O", "1a", 0.077, 0.4231, 0.2851], ["O", "1a", 0.1828, 0.2753, 0.0523], ["O", "1a", 0.248, 0.3341, 0.6802], ["O", "1a", 0.2708, 0.867, 0.7546], ["O", "1a", 0.3143, 0.7595, 0.1884], ["O", "1a", 0.344, 0.9386, 0.3971], ["O", "1a", 0.4923, 0.0474, 0.8972], ["O", "1a", 0.5007, 0.5266, 0.919], ["O", "1a", 0.5835, 0.6393, 0.4057], ["O", "1a", 0.6788, 0.9507, 0.6515], ["O", "1a", 0.7113, 0.7613, 0.881], ["O", "1a", 0.7296, 0.858, 0.2326], ["O", "1a", 0.7573, 0.2733, 0.167], ["O", "1a", 0.7932, 0.4555, 0.5865], ["O", "1a", 0.8497, 0.2458, 0.7966], ["O", "1a", 0.8724, 0.5549, 0.0618], ["O", "1a", 0.9901, 0.6866, 0.4847], ["O", "1a", 0.9978, 0.1664, 0.5401]], "relaxed_in": "r²SCAN+U (U = 2.5 eV on Fe)", "starting_structure": "a calculated one from the Materials Project"}, "values": {"curie_temperature_K": null, "mean_field_temperature_K": null, "curie_weiss_temperature_K": -4.0, "model_keeps_the_order": false, "magnon_bandwidth_meV": null, "mean_spins_with_what_they_induce_μB": {"Fe1": 4.0, "Fe2": 4.0}, "chief_couplings": [{"pair": "Fe1–Fe2", "distance_Å": 5.18, "neighbours": 1, "spins": "opposed", "J_meV": 0.02}, {"pair": "Fe1–Fe2", "distance_Å": 5.29, "neighbours": 1, "spins": "opposed", "J_meV": -1.07}, {"pair": "Fe1–Fe2", "distance_Å": 5.58, "neighbours": 1, "spins": "opposed", "J_meV": -0.02}, {"pair": "Fe1–Fe2", "distance_Å": 6.78, "neighbours": 1, "spins": "opposed", "J_meV": 0.0}, {"pair": "Fe1–Fe2", "distance_Å": 7.24, "neighbours": 1, "spins": "opposed", "J_meV": 0.0}, {"pair": "Fe1–Fe2", "distance_Å": 7.27, "neighbours": 1, "spins": "opposed", "J_meV": 0.0}, {"pair": "Fe1–Fe2", "distance_Å": 8.17, "neighbours": 1, "spins": "opposed", "J_meV": -0.01}, {"pair": "Fe1–Fe2", "distance_Å": 9.08, "neighbours": 1, "spins": "opposed", "J_meV": 0.0}, {"pair": "Fe1–Fe1", "distance_Å": 5.33, "neighbours": 2, "spins": "parallel", "J_meV": 0.05}, {"pair": "Fe1–Fe1", "distance_Å": 8.17, "neighbours": 2, "spins": "parallel", "J_meV": -0.01}, {"pair": "Fe1–Fe1", "distance_Å": 9.07, "neighbours": 2, "spins": "parallel", "J_meV": 0.0}, {"pair": "Fe2–Fe2", "distance_Å": 5.33, "neighbours": 2, "spins": "parallel", "J_meV": 0.02}, {"pair": "Fe2–Fe2", "distance_Å": 8.17, "neighbours": 2, "spins": "parallel", "J_meV": -0.02}, {"pair": "Fe2–Fe2", "distance_Å": 8.9, "neighbours": 2, "spins": "parallel", "J_meV": 0.0}]}, "ground_state": {"method": "r²SCAN+U", "program": "dft", "energy_above_hull_meV_per_atom": 85, "magnetic_order": "ferrimagnetic"}, "notes_on_the_results": {"notes": ["They are fitted to E = −Σ J e·e over pairs of unit vectors, so a positive J favours parallel spins. There are 16 couplings, out to 9.1 Å, which take in those of longer bonds. Of the couplings, 2 are too small to tell from none, and taken as none. The fit has no separate term for 2 bonds within that reach, the shortest at 8.56 Å, so their couplings are either missing or taken in by others. The fit misses the energies by 0.00 meV per spin, where those energies span 1.2 meV per spin.", "All of one atom's couplings add up to: Fe1 +1.14, Fe2 +1.06 meV. In such a sum each counts as positive where it favours this order. In the model, parallel spins lie 1.1 meV per spin above this order, with the structure held.", "Cooled in UppASD, the model ends in another collinear order, 0.02 meV per spin below this order. That gain is 3.6% of the cooled state's energy. In that state the Fe1–Fe2 pairs at 5.58 Å that are opposed in this order have a mean cosine of +1.00, and the Fe2–Fe2 pairs at 8.17 Å that are parallel in this order have a mean cosine of −1.00.", "In a classical Monte Carlo (UppASD) the cooled state orders at 0.36 K, against 4.4 K in mean field. Since that state isn't the collinear order that was calculated, neither of its temperatures is given as a value.", "The remaining notes are on the crystal's structure and ground state.", "Another structure of this formula, one from the Materials Project in space group P1 too but with its atoms arranged differently, lies 75 meV per atom below the crystal."]}, "run_times": {"this_property": ["r²SCAN+U single point, 27 runs (spin-polarised): from 19 s (29 atoms, 32 k-points) to 2.0 min (58 atoms, 18 k-points) on 16 vCPUs, summing to 18 min.", "UppASD, classical Heisenberg Monte Carlo temperature scan with the model's ground state (2 spins and 14 couplings per cell, supercells of some thousands of spins): 35 s on 16 vCPUs (AMD EPYC).", "Together these used 5.0 vCPU-hours."]}}